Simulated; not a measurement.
{"title": "The residual resistivity of PtSi (MnP type) with vacancies on sites of Pt, 12.0 for each 100 of all its sites, which is 24% of its Pt sites", "composition, at.%": {"Si": 56.8, "Pt": 43.2}, "the perfect crystal": "PtSi (MnP type), Pnma (62)", "series": ["The residual resistivity of PtSi (MnP type) with vacancies on sites of Pt", "The residual resistivity of PtSi (MnP type) with defects, about 12 for each 100 of all the crystal's sites", "The residual resistivity of silicides with vacancies on sites of the other element, about 12 for each 100 of all the crystal's sites"], "method": "The Kubo–Greenwood formula, summed by our own script on the levels and velocities of plane-wave PAW DFT in VASP 6.6.1, in r²SCAN, PBEsol and LDA, all on structures that PBEsol relaxed at 400 eV on 2×2×2 k-points. Each method has one self-consistent run on each cell, on 8 other inequivalent k-points, at 400 eV, with a Gaussian smearing of 0.1 eV and the PBE PAW datasets Si and Pt. The runs have no spin, and no moments were tried. A periodic cell conducts perfectly by itself, so each one's conductivity, as a mean over directions, was summed with an added scattering rate η of 0.1 to 0.5 eV (a Lorentzian's half width), and fitted to 1/(ρ + aη) + cη. The result is the cells' mean ρ, and the extrapolation is our own. The atoms are at rest, so it leaves out phonons, as well as grain boundaries, surfaces, spin–orbit coupling and localisation beyond the cell.", "structures found by": "Three supercells of different shapes each had 100 Si and 100 Pt sites. In each, 24 random Pt atoms were taken out. Each cell was shaken and relaxed on the learned potential PET-MAD, and PBEsol then relaxed its atoms and its cell. The disorder is frozen in, and wasn't annealed. We didn't calculate whether the crystal would hold so much, or would hold it in this form, so a real film may instead have other defects, clusters or a second phase.", "our tests": "We compared about 680 of our results with about 3 defects for each 100 sites, in PBEsol, with the dilute limit by another method and program, which they needn't match exactly. In hosts with ample carriers, about 530 defects with no spin gave a median of 0.99 times that limit, with four fifths between 0.78 and 1.22 times, and all between 0.3 and 2.5. Another 70 weak scatterers, whose limit is under 5 µΩ·cm, gave 0.8 to 2.3 times, and 34 that were run with spin 0.2 to 1.9. In semimetals and other hosts with few carriers, 46 gave 0.1 to 3.3 times. That leaves out the cases that we call unresolved and ten whose guests lay in another place, and no larger amount was compared. The functionals share these errors, so their spread is no bound on them.", "lab check": "This method narrowly passed its lab check on crystals. r²SCAN (or PBEsol, for three with moments) was off by a factor of 1.32 on average, where our limit for passing is 1.35, against the measured residual resistivities of 21 crystals with 2 to 26% of vacancies or solutes. It gave 0.6 to 1.3 times the measured value, but 3.5 times for one nitride whose perfect crystal is unstable. It put in the right order all ten pairs that differ only in amount, and whose measured values differ by over 20%. None had interstitials or exchanged atoms, and none was of NiAl, TiN, Ru, Mo, Rh or Ir.", "doubts": ["Some of these results are doubtful; see the notes after them."], "results": {"r²SCAN": {"the residual resistivity, in µΩ·cm": 206, "the same from each cell alone, µΩ·cm": [199, 215, 203], "the same from η of 0.2 to 0.6 eV, µΩ·cm": 210, "the same for the perfect crystal, which should give zero, µΩ·cm": 2.2, "states at the Fermi level, per eV and atom": 0.24, "the perfect crystal's states there": 0.27}, "PBEsol": {"the residual resistivity, in µΩ·cm": 197, "the same from each cell alone, µΩ·cm": [194, 205, 190], "the same from η of 0.2 to 0.6 eV, µΩ·cm": 200, "the same for the perfect crystal, which should give zero, µΩ·cm": 2.8, "states at the Fermi level, per eV and atom": 0.26, "the perfect crystal's states there": 0.29}, "LDA": {"the residual resistivity, in µΩ·cm": 196, "the same from each cell alone, µΩ·cm": [194, 205, 189], "the same from η of 0.2 to 0.6 eV, µΩ·cm": 199, "the same for the perfect crystal, which should give zero, µΩ·cm": 2.9, "states at the Fermi level, per eV and atom": 0.26, "the perfect crystal's states there": 0.28}}, "the methods' range, as % of their mean": 5, "the resistivity over the number of defects for each 100 of all the sites, µΩ·cm": {"r²SCAN": 17, "PBEsol": 16, "LDA": 16}, "each element's rough share of the states at the Fermi level within the atoms' spheres, in r²SCAN, %": {"Si": 32, "Pt": 68}, "the relaxed cells, in PBEsol": {"density, g/cm³": 10.6, "the perfect crystal's density, g/cm³": 12.4, "swelling over the perfect crystal with as many sites, % by volume (unsure by 0.5 points or more)": -7.3, "the largest principal strain of any cell against the perfect crystal, at equal volumes, % (unsure by up to 2 points)": 4.2, "rms move of the atoms from their sites, Å": 0.28, "shortest and typical distance from an atom of the first element to the nearest of the second, Å": {"Pt–Pt": [2.74, 2.82], "Pt–Si": [2.3, 2.39], "Si–Si": [2.33, 2.65]}}, "the first cell": {"vectors, Å": [[5.4, 3.45, -11.961], [10.877, 6.825, 5.996], [5.417, -13.658, 0.051]], "atoms, Å": [["Si", 7.13, 4.48, -7.96], ["Si", 9.97, 6.08, -9.42], ["Si", 9.16, 4.51, -6.62], ["Si", 7.08, -11.1, 0.38], ["Si", 12.61, -5.95, -7.94], ["Si", 9.63, -7.81, 2.73], ["Si", 14.5, -5.87, -6.53], ["Si", 7.2, -7.73, 0.56], ["Si", 11.88, -2.57, -8.42], ["Si", 10.06, -4.29, 2.65], ["Si", 14.56, -2.27, -5.97], ["Si", 6.89, -4.25, 0.36], ["Si", 6.35, -2.7, -2.45], ["Si", 9.88, -0.83, -3.49], ["Si", 9.13, -2.54, -0.42], ["Si", 7.1, -0.86, -5.47], ["Si", 11.83, 0.94, -8.41], ["Si", 9.58, -0.84, 2.73], ["Si", 14.42, 1.16, -6.49], ["Si", 7.13, -0.78, 0.55], ["Si", 6.24, 0.82, -2.68], ["Si", 9.94, 2.71, -3.42], ["Si", 9.08, 0.97, -0.46], ["Si", 7.27, 2.59, -5.59], ["Si", 11.89, 4.46, -8.35], ["Si", 9.93, 2.53, 2.6], ["Si", 14.64, 4.34, -6.31], ["Si", 6.39, 2.61, 1.02], ["Si", 11.89, -9.39, -2.54], ["Si", 10.05, 6.34, -3.51], ["Si", 9.05, 4.19, -0.45], ["Si", 12.49, -7.6, -5.94], ["Si", 11.78, -8.77, 3.65], ["Si", 14.93, -7.66, 2.79], ["Si", 14.19, 8.01, -5.99], ["Si", 12.59, -7.72, 0.56], ["Si", 11.84, -5.94, -2.61], ["Si", 15.42, -4.39, -3.46], ["Si", 14.58, -5.93, -0.45], ["Si", 12.88, -3.96, -5.63], ["Si", 12.02, -6.25, 3.66], ["Si", 15.15, -4.26, 2.62], ["Si", 19.86, -2.46, -6.13], ["Si", 12.59, -4.0, 0.57], ["Si", 11.93, -2.49, -2.63], ["Si", 15.07, -1.08, -3.86], ["Si", 14.45, -2.57, -0.31], ["Si", 12.59, -0.87, -5.41], ["Si", 12.16, -2.63, 3.73], ["Si", 14.96, -1.09, 2.66], ["Si", 14.4, -2.44, 5.31], ["Si", 12.64, -1.0, 0.46], ["Si", 11.73, 1.16, -2.46], ["Si", 15.33, 2.67, -3.49], ["Si", 14.87, 0.71, -0.4], ["Si", 12.64, 2.61, -5.65], ["Si", 11.91, 0.77, 3.49], ["Si", 4.48, -4.46, -3.43], ["Si", 3.62, -6.18, -0.46], ["Si", 12.43, 2.52, 0.44], ["Si", 11.77, 4.05, -2.47], ["Si", 15.32, 5.87, -3.49], ["Si", 14.51, 4.29, -0.4], ["Si", 12.59, 6.25, -5.39], ["Si", 11.79, 4.32, 3.57], ["Si", 4.44, -0.72, -3.51], ["Si", 3.69, -2.61, -0.5], ["Si", 12.62, 5.93, 0.47], ["Si", 17.35, -5.92, -2.58], ["Si", 4.44, 2.7, -9.39], ["Si", 3.85, 1.03, -6.45], ["Si", 18.49, -4.36, -4.03], ["Si", 17.13, -5.99, 3.53], ["Si", 4.47, 2.42, -3.54], ["Si", 3.9, 0.9, -0.32], ["Si", 18.13, -4.2, 0.26], ["Si", 17.04, -2.57, -3.24], ["Si", 9.94, -7.49, -9.21], ["Si", 8.99, -9.57, -6.6], ["Si", 17.87, -1.3, -5.2], ["Si", 6.37, -9.37, -2.53], ["Si", 9.87, -7.73, -3.45], ["Si", 9.24, -9.45, -0.35], ["Si", 7.43, -7.68, -5.86], ["Si", 17.24, 0.66, -2.51], ["Si", 9.94, -4.38, -9.35], ["Si", 9.4, -6.52, -6.93], ["Si", 18.08, 2.48, -5.59], ["Si", 6.28, -5.8, -2.62], ["Si", 9.85, -4.36, -3.53], ["Si", 9.13, -5.97, -0.37], ["Si", 7.13, -4.4, -5.52], ["Si", 6.21, -2.51, -8.76], ["Si", 9.89, -0.83, -9.43], ["Si", 9.04, -2.64, -6.48], ["Si", 7.11, -0.92, -11.4], ["Si", 6.36, 0.94, -8.47], ["Si", 9.58, 2.71, -9.29], ["Si", 9.02, 1.08, -6.53], ["Si", 1.71, -0.74, 0.55], ["Pt", 8.23, 4.53, -10.11], ["Pt", 11.02, -4.36, -7.12], ["Pt", 8.19, -9.56, 1.84], ["Pt", 10.86, -6.15, 1.28], ["Pt", 10.79, -0.87, -7.12], ["Pt", 8.19, -5.88, 1.93], ["Pt", 13.58, -0.72, -7.73], ["Pt", 10.94, -2.6, -4.83], ["Pt", 5.37, -0.93, -1.11], ["Pt", 8.16, -2.6, -4.14], ["Pt", 8.12, -0.85, -1.79], ["Pt", 10.88, -2.43, 1.29], ["Pt", 10.81, 2.7, -7.19], ["Pt", 8.15, -2.66, 1.85], ["Pt", 10.78, 0.93, -4.89], ["Pt", 5.44, 2.59, -1.14], ["Pt", 8.05, 0.83, -4.15], ["Pt", 8.17, 2.58, -1.9], ["Pt", 10.86, 0.76, 1.22], ["Pt", 10.85, 6.39, -7.17], ["Pt", 8.06, 1.01, 1.82], ["Pt", 13.59, 6.07, -7.68], ["Pt", 10.86, 4.55, -4.89], ["Pt", 10.87, -7.7, -1.14], ["Pt", 8.17, 4.43, -4.31], ["Pt", 13.58, -7.59, -1.87], ["Pt", 10.82, 4.29, 1.26], ["Pt", 8.02, 4.19, 1.87], ["Pt", 10.83, -4.24, -1.15], ["Pt", 13.64, -5.82, -4.26], ["Pt", 13.53, -4.2, -1.9], ["Pt", 16.25, -6.14, 1.27], ["Pt", 16.4, -1.06, -7.05], ["Pt", 13.55, -5.79, 1.86], ["Pt", 10.85, -0.67, -1.21], ["Pt", 13.66, -0.93, -1.88], ["Pt", 16.2, -2.59, 1.27], ["Pt", 16.24, 2.61, -7.15], ["Pt", 16.21, 0.91, -4.85], ["Pt", 13.49, 0.9, -4.05], ["Pt", 13.56, 2.54, -1.73], ["Pt", 10.9, 2.51, 4.88], ["Pt", 13.68, 0.73, 1.79], ["Pt", 13.65, 2.42, 4.2], ["Pt", 10.82, 5.77, -1.13], ["Pt", 13.57, 4.33, -4.13], ["Pt", 13.57, 6.16, -1.8], ["Pt", 5.4, -2.62, -4.78], ["Pt", 10.62, 5.98, 4.93], ["Pt", 13.54, 4.21, 1.93], ["Pt", 2.62, -0.75, -1.79], ["Pt", 16.22, 7.66, -4.75], ["Pt", 16.24, -4.23, -1.1], ["Pt", 5.17, -11.05, -1.17], ["Pt", 2.72, 0.9, -4.25], ["Pt", 8.05, -11.13, -1.85], ["Pt", 10.79, -9.24, -10.65], ["Pt", 16.41, -1.13, -1.21], ["Pt", 10.85, -9.47, -4.8], ["Pt", 5.38, -7.58, -1.27], ["Pt", 8.11, -9.34, -4.13], ["Pt", 8.15, -7.71, -1.72], ["Pt", 10.78, -5.9, -10.91], ["Pt", 16.3, 2.55, -1.17], ["Pt", 18.95, 0.58, -4.16], ["Pt", 8.16, -4.51, -7.8], ["Pt", 10.81, -6.14, -4.92], ["Pt", 8.02, -6.08, -4.14], ["Pt", 8.06, -4.3, -1.79], ["Pt", 5.46, -6.04, 1.17], ["Pt", 5.37, -0.83, -7.06], ["Pt", 8.13, -2.62, -10.07], ["Pt", 8.08, -0.77, -7.8], ["Pt", 5.42, -2.42, 1.25], ["Pt", 5.52, 2.76, -7.22], ["Pt", 8.11, 0.91, -10.11]]}, "notes_on_the_results": {"doubts": ["Even with no defects, the shaken crystal's atoms ended 0.10 Å (rms) from the sites that another functional gave, so the host is unstable, or its structure depends on the functional. Its own distortion is in these values and in the perfect crystal's.", "In our other runs, in r²SCAN, this crystal distorted throughout a point defect's cell, so part of the value may come from the host's own distortion.", "A cell changed its shape by 4%, which a film's surroundings might not allow."]}, "run_times": ["relaxations with the learned potential PET-MAD, and not DFT, 4 runs (176 to 200 atoms): 30 to 88 s each on 4 vCPUs (AMD EPYC, Intel Xeon).", "PBEsol relaxation, in VASP, 11 runs (176 to 200 atoms): 1,108 to 2,729 s each on 32 vCPUs (AMD EPYC, Intel Xeon).", "r²SCAN single point with optical matrix elements, in VASP, 6 runs (176 to 200 atoms): 1,148 to 2,022 s each on 32 vCPUs (AMD EPYC, Intel Xeon).", "PBEsol single point with optical matrix elements, in VASP, 6 runs (176 to 200 atoms): 803 to 1,388 s each on 32 vCPUs (AMD EPYC, Intel Xeon).", "LDA single point with optical matrix elements, in VASP, 6 runs (176 to 200 atoms): 762 to 1,366 s each on 32 vCPUs (AMD EPYC, Intel Xeon)."]}